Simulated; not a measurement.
{"formula": "AgNb3VS8", "space_group": "R3m", "property": "Bader charges", "method": {"name": "r²SCAN+rVV10, with Bader's analysis of the density", "program": "our DFT code", "known_error": "In our tests on over 100 crystals, our DFT code's and VASP's mean charges of an element differed by 0.01 e in the median, and by about 0.3 e at most, in perchlorates, where our DFT code's match a calculation with all the electrons."}, "notes": ["Sites are numbered by element in the order of the structure's list, and are given only where an element's atoms differ by 0.05 e or more.", "A Bader charge is not an oxidation state: in a salt it's usually smaller, and in an alloy it also counts how the atoms share the space.", "Our own script averages the atoms' charges, and gives any maximum of the density on a bond between two like atoms of a non-metal or metalloid to those atoms.", "Electrons between the atoms, as in an electride, count as an atom's unless the density has a maximum there.", "The remaining notes are on the crystal's structure and ground state.", "Without a U, r²SCAN+rVV10 can turn an insulating sulfide or selenide with moments into a metal, as r²SCAN did GaV₄S₈ in our tests, though most such metals had no gap in HSE06 either.", "r²SCAN+rVV10 can give a metal moments that are too large, or that the real one lacks, and can choose the wrong order."], "caution": "The crystal's structure or ground state is in some doubt; see the notes after the results.", "values": {"mean_charges_e": {"Ag": 0.41, "Nb": 1.65, "V": 1.54, "S": -0.86}, "charges_of_unlike_sites_e": {"Nb1": 1.59, "Nb2": 1.72, "Nb3": 1.63, "S1": -0.86, "S2": -0.86, "S3": -0.77, "S4": -0.77, "S5": -1.01, "S6": -0.85, "S7": -0.86, "S8": -0.92}, "mean_basin_volumes_Å3": {"Ag": 19.2, "Nb": 12.7, "V": 9.3, "S": 21.9}}, "structure": {"cell": {"a": 3.32, "c": 75.868}, "sites": [["Ag", "3a", 0, 0, 0], ["Nb", "3a", 0, 0, 0.0457], ["Nb", "3a", 0, 0, 0.5357], ["Nb", "3a", 0, 0, 0.6143], ["V", "3a", 0, 0, 0.1227], ["S", "3a", 0, 0, 0.1817], ["S", "3a", 0, 0, 0.223], ["S", "3a", 0, 0, 0.4371], ["S", "3a", 0, 0, 0.4751], ["S", "3a", 0, 0, 0.6913], ["S", "3a", 0, 0, 0.7325], ["S", "3a", 0, 0, 0.9275], ["S", "3a", 0, 0, 0.9683]], "relaxed_in": "r²SCAN+rVV10", "starting_structure": "a calculated one, made by putting other elements into a structure from the Materials Project or the Crystallography Open Database and relaxing it with the learned potential PET-OMat"}, "ground_state": {"method": "r²SCAN+rVV10", "program": "our DFT code", "energy_above_hull_meV_per_atom": 46, "magnetic_order": "ferromagnetic", "kind_of_order_is_decided_in_this_method": false}, "notes_on_the_results": {"notes": ["The remaining notes are on the crystal's structure and ground state.", "The crystal's relaxation moved far from the starting structure.", "The magnetic order is undecided, since the lowest states are too close to rank with confidence.", "The Nb and V ions lie on a symmetry axis and, by a rough count from the net moment, may have their d level partly filled. Uniform strains that split it led to no clearly lower state, but no run started from a Jahn–Teller distortion that alternates from ion to ion. So r²SCAN+rVV10 could have missed a gap that needs such a distortion, or an order of the orbitals or charges."]}, "run_times": {"this_property": ["Our DFT code, r²SCAN+rVV10 single point with Bader charges (13 atoms, 512 k-points, spin-polarised): 60 s on 16 vCPUs (AMD EPYC)."]}}